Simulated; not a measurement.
{"formula": "Cu2ZnGeTe2S2", "space_group": "C2", "property": "relaxed structure and formation energy", "method": {"name": "r²SCAN", "program": "dft", "known_error": "On compounds other than oxides and halides in our tests, it missed measured formation enthalpies by 0.06 eV per atom and volumes by 1.6% on average. Its competing phases and elements may have used one too. Put on one zero, their energies agreed within 0.13 meV per atom in nine of ten, but about one magnetic run in fifty ended in another state."}, "notes": ["A learned potential took the relaxation's first steps, and DFT finished it. No distortion of lower symmetry was looked for, except any that an order of spins or orbitals brings, so the crystal may be unstable against one.", "The values with spin–orbit coupling rest on a further run, with no atom moved. All the others leave it out.", "The hull is built from a list of measured and predicted phases of these elements, in the same method. Most of those were relaxed by a learned potential and then loosely by DFT, which in a few left the potential's cell as it was.", "In our tests the cohesive energies of 22 transition metals missed by 0.4 eV per atom on average, and a compound carries its elements' errors in proportion.", "The formation energy is relative to fcc Cu, hcp Zn, diamond Ge, trigonal Te and orthorhombic S₈.", "Our list of phases has no other structure of this formula, so none was compared.", "r²SCAN puts Cu's and Ag's filled d levels too high, so such a compound's gap is typically 0.6 to 1.1 eV too narrow, and can close."], "caution": "Some of these results are doubtful; see the notes after them.", "structure": {"cell": {"a": 12.555, "b": 5.648, "c": 5.645, "beta": 115.85}, "sites": [["Cu", "4c", 0.2497, 0, 0.3055], ["Zn", "2a", 0, 0.5293, 0], ["Ge", "2b", 0, 0.964, 0.5], ["Te", "4c", 0.1364, 0.2413, 0.8805], ["S", "4c", 0.1242, 0.7493, 0.378]], "relaxed_in": "r²SCAN", "before_relaxation": {"source": "a calculated one from the Open Quantum Materials Database", "space_group": "C2", "cell": {"a": 12.621, "b": 5.707, "c": 5.721, "beta": 116}, "sites": [["Cu", "4c", 0.2494, 0, 0.3016], ["Zn", "2a", 0, 0.5335, 0], ["Ge", "2b", 0, 0.9631, 0.5], ["Te", "4c", 0.1365, 0.2422, 0.8816], ["S", "4c", 0.1262, 0.7485, 0.3797]]}}, "values": {"formation_energy_eV_per_atom": -0.36, "energy_above_hull_meV_per_atom": 58, "cohesive_energy_eV_per_atom": 3.31, "band_gap_eV": 0.38, "gap_is_direct": true, "least_direct_gap_eV": 0.38, "density_g_per_cm3": 5.39, "volume_Å3_per_atom": 22.52, "magnetic_order": "none", "formation_energy_with_spin_orbit_eV_per_atom": -0.356, "band_gap_with_spin_orbit_eV": 0.32, "least_direct_gap_with_spin_orbit_eV": 0.32, "dimensions_of_bonding": 3, "is_polar": true, "nearest_neighbours_Å": {"Cu–S": 2.28, "Ge–S": 2.31, "Zn–S": 2.37, "Cu–Te": 2.57}, "neighbours": {"Cu": "2 S at 2.28 Å (123° apart) and 2 Te at 2.57 and 2.58 Å [CuS₂Te₂ tetrahedron, angles 96 to 123°]", "Zn": "2 S at 2.37 Å (117° apart) and 2 Te at 2.65 Å [ZnS₂Te₂ tetrahedron, angles 104 to 117°]", "Ge": "2 S at 2.31 Å (117° apart) and 2 Te at 2.61 Å [GeS₂Te₂ tetrahedron, angles 106 to 117°]", "Te": "2 Cu at 2.57 and 2.58 Å, 1 Ge at 2.61 Å and 1 Zn at 2.65 Å", "S": "2 Cu at 2.28 Å, 1 Ge at 2.31 Å and 1 Zn at 2.37 Å"}, "shortest_distances_of_other_pairs_Å": {"Cu–Cu": 3.58, "Zn–Ge": 3.74, "Cu–Ge": 3.75, "Cu–Zn": 3.81}, "lowest_mixture_of_other_formulas": [{"formula": "Cu5Ge2Te7", "space_group": "C2", "share_of_atoms": 0.467, "formation_energy_eV_per_atom": -0.136, "structure_is_by_analogy": true}, {"formula": "Cu2ZnGeS4", "space_group": "I-4", "share_of_atoms": 0.333, "formation_energy_eV_per_atom": -0.566, "structure_is_from": "our own calculations"}, {"formula": "ZnS", "space_group": "F-43m", "share_of_atoms": 0.167, "formation_energy_eV_per_atom": -0.982, "structure_is_from": "the Materials Project"}, {"formula": "GeTe", "space_group": "R-3m", "share_of_atoms": 0.033, "formation_energy_eV_per_atom": -0.066, "structure_is_from": "Alexandria"}], "energy_above_that_mixture_meV_per_atom": 58}, "notes_on_the_results": {"notes": ["With a gap as narrow as this crystal's, r²SCAN can put the wrong valley lowest, as it does in Ge.", "Through its 2 Te and 2 S, Cu shares corners with 4 Cu (Cu–S/Te–Cu 103 to 120°), 4 Zn and 4 Ge. Through its 2 Te and 2 S, Zn shares corners with 8 Cu and 4 Ge. Through its 2 Te and 2 S, Ge shares corners with 8 Cu and 4 Zn.", "No moments survive from a start with parallel spins.", "The band gap is direct, at Γ.", "Spin–orbit coupling changes the gap by at most a third, and on average narrows the direct gaps by under a third of the least one, so the bands are taken not to be inverted by it."]}, "run_times": {"relaxation_and_ground_state": ["The learned potential PET-MAD, first guess at the structure, which DFT may not use (8 atoms): 19 s on 4 vCPUs (Intel Xeon).", "r²SCAN single point, 6 runs (8 atoms): from 6 s (75 k-points, light settings) to 21 s (216 k-points) on 4 vCPUs, summing to 85 s.", "r²SCAN relaxation (8 atoms, 96 k-points, 5 steps): 35 s on 4 vCPUs (Intel Xeon Platinum 8488C).", "r²SCAN single point with band energies, 3 runs (8 atoms, 128 k-points): from 8 s (bands at 5 k-points) to 82 s (bands at 172 k-points) on 4 vCPUs, summing to 2.0 min.", "r²SCAN+SOC single point with band energies (8 atoms, 75 k-points, bands at 12 k-points): 35 s on 4 vCPUs (Intel Xeon 6975P-C).", "r²SCAN+SOC single point with band energies (8 atoms, 75 k-points, with a search for the band edges over many further k-points): 18 s on 16 vCPUs (Intel Xeon Platinum 8488C).", "Together these used 24 vCPU-minutes."]}}